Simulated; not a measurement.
{"formula": "Y2CuGa2", "space_group": "C2/m", "property": "optical response and colour of a metal", "method": {"name": "r²SCAN", "program": "dft", "known_error": "In our tests on 21 metals, its reflectance near 633 nm missed the measured one by 4 percentage points in the median, but by 19 to 28 in copper, TiN and AuAl₂, and in an earlier test by 38 in VN."}, "notes": ["The spectrum is that of independent particles, without local fields or spin–orbit coupling. The free electrons' damping isn't calculated, but taken as 0.1 eV. The transitions between bands are smeared by 0.1 eV, and their lifetimes, which would smooth peaks and dips, are left out.", "A reflectance is a flat surface's at normal incidence, and the colour is that of its mirror reflection in daylight. They and ε are means over polarisations. The film is free-standing and has that mean ε, and the sunlight is AM1.5G. The sphere is far smaller than the wavelength, and a value for a range is a mean over photon energy.", "r²SCAN puts the filled d bands of Cu too high, so any transitions from them begin too low, in a true metal by some tenths of an eV.", "The lowest plasmon is taken as the first energy at which ε₁ rises through zero with an ε₂ under 2, or under 5 if that zero is sharp. The strongest peak of energy loss can lie far higher. Over 8 eV ε₁ often grazes zero, so the plasmon can be many eV wide, and another zero could have counted. Its energy hasn't been tested against measurement."], "structure": {"cell": {"a": 10.462, "b": 4.309, "c": 10.502, "beta": 118.26}, "sites": [["Y", "4i", 0.0213, 0, 0.3356], ["Y", "4i", 0.188, 0, 0.1084], ["Cu", "4i", 0.2721, 0, 0.6549], ["Ga", "4i", 0.3562, 0, 0.4357], ["Ga", "4i", 0.4818, 0, 0.1156]], "relaxed_in": "r²SCAN", "starting_structure": "a calculated one from the Alexandria database"}, "values": {"unscreened_plasma_energy_of_free_electrons_eV": 2.86, "least_unscreened_plasma_energy_over_polarisations_eV": 2.13, "polarisation_of_plasmon_and_onset": "in the direction in which the crystal conducts best", "lowest_plasmon_eV": 13.6, "interband_onset_eV": null, "reflectance_percent": {"450 nm": 41, "550 nm": 44, "633 nm": 55, "650 nm": 56}, "permittivity_at_633_nm": {"ε1": -4.8, "ε2": 13}, "interband_ε2": {"0.5 eV": 47, "0.75 eV": 45, "1 eV": 37, "1.25 eV": 29, "1.5 eV": 21, "2 eV": 12, "3 eV": 8.8, "5 eV": 9.0}, "plasmonic_quality_−ε1/ε2_at_633_nm": 0.36, "colour_CIELAB": {"L*": 73, "a*": 6, "b*": 6, "C*": 9}, "sunlight_absorbed_by_an_opaque_piece_percent": 46, "daylight_through_a_10_nm_film_percent": 39, "width_of_hyperbolic_range_eV": 0.0, "absorption_of_a_small_sphere_in_water_um2_per_um3": {"400 to 700 nm": 21, "700 to 1350 nm": 6.2}, "mean_interband_ε2_from_800_to_2500_nm": 35}, "ground_state": {"method": "r²SCAN", "program": "dft", "energy_above_hull_meV_per_atom": 16, "magnetic_order": "none"}, "notes_on_the_results": {"notes": ["The free electrons' plasma energy is 2.86 eV (3.6 along b, 2.6 at 3° from a and 2.1 nearly perpendicular to the ab plane). The plasmon is given for light polarised in the direction in which the crystal conducts best. That polarisation's ε₁ first rises through zero at 2.09 eV, but with an ε₂ of 9.2 that is too damped to count as a plasmon. The lowest zero that is sharp, or has little loss, is the plasmon at 13.60 eV.", "For light polarised in the direction in which the crystal conducts best, the ε₂ of the transitions between bands is already over 1 at 0.3 eV, the lowest energy that is looked at, so no onset is given. A clear window, in which it stays under 1 just above the plasmon, is looked for only where the plasmon lies under 5 eV.", "At 633 nm, by axis, ε is −7.1 + 15i at 24° from a, −5.7 + 14i at 53° from c and −1.5 + 11i along b. Depending on the polarisation, the reflectance runs from 47 to 60%, a contrast of 13 points.", "The absorption of a small sphere of it in water has no strong, clear peak between 0.5 and 5 eV, but rises to 56 μm² per μm³ by 5 eV. The sphere's plasmon needs ε₁ near −3.5 and a small ε₂.", "From 2.09 eV to 3.12 eV, ε₁ is negative for one polarisation and positive for another, and that is the widest of several such stretches. But to count as hyperbolic it has to be larger in size than ε₂ in both, and no such range is 0.05 eV wide. Within that stretch it comes nearest at 2.31 eV, where ε is −3.1 + 11i at 14° from a and 2.6 + 9.2i along b."]}, "run_times": {"this_property": ["r²SCAN single point with independent-particle optics (10 atoms, 300 k-points, 148 bands, k·p interpolation between the k-points): 63 s on 16 vCPUs (Intel Xeon)."]}}